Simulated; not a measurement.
{"material": "amorphous Si₀.₈Be₀.₂O₁.₈ on 4H-SiC", "family": "amorphous insulators on GaN and silicon carbide", "design": {"channel": "4H-SiC", "host": "Si", "guest": "Be", "share": 0.2, "nitrogen": 0}, "what": "band alignment of amorphous Si₀.₈Be₀.₂O₁.₈ on 4H-SiC(0001)", "method": "The line-up is the mean of 10 stacks in r²SCAN, and the insulator's edges are the median of 6 vibrating cells in dielectric-dependent PBE0. All were quenched with the learned potential PET-MAD. The channel's edges are HSE06's, with spin–orbit coupling. The code is our DFT code, but for the channel's lattice and spin–orbit shift and the permittivity, which are VASP's. The interfaces are abrupt, with no interlayer. A stack has a gap if r²SCAN gives it over 0.3 eV at its one k-point. The others are averaged in, and the barriers are unsound if they are the majority. The optical permittivity is from r²SCAN in VASP.", "check_against_measurements": {"summary": "Barriers for holes were compared with 18 photoemission values from three groups, mostly of simple oxides on GaN. A change of insulator within one group's values was 0.63 eV off, against 1.03 eV for predicting no change, but among the metal oxides alone it was hardly better than predicting no change. Barriers for electrons failed the same check (1.6 eV off, no better than no change), and oxynitrides, the interface's own dipole and the other properties are unchecked.", "properties": {"barrier for holes": {"bar": "missed, with an error in a change of 0.63 eV, where 0.5 was allowed and predicting no change gives 1.03", "least_change_taken_as_resolved": "0.65 eV"}}, "failed": {"barrier for electrons": "an error in a change of 1.63 eV, against a bar of 0.50 and 1.60 for predicting no change"}}, "known_limit": "Against 12 measured cases on GaN and SiC, ten of this method's conduction edges were within about 0.8 eV, as often high as low. MgO's was about 3 eV too low, and that of an oxide of Al and Ti 1.5 eV too high. So a change in the barrier for electrons between insulators was no better than predicting none.", "caveats": ["By our own rule, a cell is partly crystallised if its cations' strongest Bragg peak is over half a perfect crystal's. Glassy ones have 0.15 to 0.4 of it, and some lie between.", "The hybrid's gaps of these glasses can miss those of real films by about 2 eV either way. Silica's is 9.9 eV against a measured 8.9 (Afanas'ev and Stesmans, 2000), and MgO's barriers on GaN are 2.3 eV for holes and 0.1 for electrons, against a measured 1.2 and 2.8 (Supardan and colleagues, 2019)."], "against_photoemission": "This very pair wasn't compared. In the check's SiO₂ on 4H-SiC, the insulator's conduction edge over the channel's valence edge is 0.13 eV above one group's measured value, and the barrier for holes is 0.88 eV above one group's measured value. This design may miss by another amount.", "percent_of_stacks_with_a_gap": 90.0, "channel_gap_ev": 3.137, "values": {"electron_barrier_ev": 2.762, "hole_barrier_ev": 3.393, "insulator_gap_ev": 9.291, "density_g_cm3": 2.295, "optical_permittivity": 2.217}, "standard_errors_of_sampling": {"electron_barrier_ev": 0.211, "hole_barrier_ev": 0.211, "insulator_gap_ev": 0.07, "density_g_cm3": 0.032, "optical_permittivity": 0.019}, "partly_crystallised_but_counted_with_the_rest": {"stacks": "0 of 10", "cells_of_the_glass": "0 of 6"}, "definitions": "The barrier for holes is the channel's valence edge less the insulator's, and that for electrons is the insulator's conduction edge less the channel's. By our own rule, the glass's valence edge passes over one filled level for every 20 anions, which in oxides usually puts it 0.2 to 0.7 eV under the highest, and with nitrogen can put it further. Its conduction edge passes over up to as many empty levels that are spread over fewer than ten atoms.", "run_times": ["r²SCAN and HSE06 on the channel's crystal in our DFT code (8 atoms): 8 s on 16 vCPUs (Intel Xeon).", "melt, quench and vibrations of the glass with PET-MAD, 6 runs (126 atoms): 2,245 to 2,468 s each on 4 vCPUs (AMD EPYC).", "r²SCAN relaxation of the glass in our DFT code, 6 runs (126 atoms): 110 to 371 s each on 16 vCPUs (AMD EPYC).", "levels of the glass in our DFT code, once with HSE06 and twice with dielectric-dependent PBE0, 6 runs (126 atoms): 200 to 376 s each on 16 vCPUs (AMD EPYC, Intel Xeon).", "melt and quench of the insulator on the channel with PET-MAD, 10 runs (292 atoms): 697 to 2,661 s each on 16 vCPUs (AMD EPYC, Intel Xeon).", "r²SCAN relaxation of the stack in our DFT code, 10 runs (388 atoms): 176 to 300 s each on 16 vCPUs (AMD EPYC, Intel Xeon)."]}